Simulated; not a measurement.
{"formula": "Pt2CuGe", "space_group": "Fmmm", "property": "optical response and colour of a metal", "method": {"name": "r²SCAN", "program": "dft", "known_error": "In our tests on 21 metals, its reflectance near 633 nm missed the measured one by 4 percentage points in the median, but by 19 to 28 in copper, TiN and AuAl₂, and in an earlier test by 38 in VN."}, "notes": ["The spectrum is that of independent particles, without local fields or spin–orbit coupling. The free electrons' damping isn't calculated, but taken as 0.1 eV. The transitions between bands are smeared by 0.1 eV, and their lifetimes, which would smooth peaks and dips, are left out.", "A reflectance is a flat surface's at normal incidence, and the colour is that of its mirror reflection in daylight. They and ε are means over polarisations. The film is free-standing and has that mean ε, and the sunlight is AM1.5G. The sphere is far smaller than the wavelength, and a value for a range is a mean over photon energy. The dip is the lowest clear local minimum from 390 to 750 nm, and its place is only rough.", "r²SCAN puts the filled d bands of Cu too high, so any transitions from them begin too low, in a true metal by some tenths of an eV.", "The lowest plasmon is taken as the first energy at which ε₁ rises through zero with an ε₂ under 2, or under 5 if that zero is sharp. The strongest peak of energy loss can lie far higher. Over 8 eV ε₁ often grazes zero, so the plasmon can be many eV wide, and another zero could have counted. Its energy hasn't been tested against measurement."], "structure": {"cell": {"a": 7.328, "b": 7.695, "c": 8.084}, "sites": [["Pt", "8f", 0.25, 0.25, 0.25], ["Pt", "8g", 0.2018, 0, 0], ["Cu", "8h", 0, 0.2982, 0], ["Ge", "8i", 0, 0, 0.2549]], "relaxed_in": "r²SCAN", "starting_structure": "a calculated one from the Alexandria database"}, "values": {"unscreened_plasma_energy_of_free_electrons_eV": 4.91, "least_unscreened_plasma_energy_over_polarisations_eV": 4.37, "polarisation_of_plasmon_and_onset": "along a", "lowest_plasmon_eV": 17.2, "interband_onset_eV": null, "reflectance_percent": {"450 nm": 53, "550 nm": 52, "633 nm": 54, "650 nm": 55}, "permittivity_at_633_nm": {"ε1": 1.6, "ε2": 20}, "dip_in_reflectance": {"wavelength_nm": 560, "reflectance_percent": 52}, "interband_ε2": {"0.5 eV": 57, "0.75 eV": 46, "1 eV": 31, "1.25 eV": 26, "1.5 eV": 20, "2 eV": 19, "3 eV": 15, "5 eV": 8.6}, "colour_CIELAB": {"L*": 78, "a*": 0, "b*": -1, "C*": 1}, "sunlight_absorbed_by_an_opaque_piece_percent": 42, "daylight_through_a_10_nm_film_percent": 22, "width_of_hyperbolic_range_eV": 0.0, "absorption_of_a_small_sphere_in_water_um2_per_um3": {"400 to 700 nm": 13, "700 to 1350 nm": 5.2}, "mean_interband_ε2_from_800_to_2500_nm": 35}, "ground_state": {"method": "r²SCAN", "program": "dft", "energy_above_hull_meV_per_atom": 78, "magnetic_order": "none"}, "notes_on_the_results": {"notes": ["The free electrons' plasma energy is 4.91 eV (5.7 along a, 4.5 along b and 4.4 along c). The plasmon is given for light polarised along a, where the crystal conducts best. With the transitions between bands, the lowest plasmon lies at 17.20 eV, where that polarisation's ε₁ rises through zero and ε₂, with the free electrons' part, is 1.4.", "Up to 8 eV, the mean ε₂ of the transitions between bands has a local peak of 58 at 0.6 eV. For light polarised along a, the ε₂ of the transitions between bands is already over 1 at 0.3 eV, the lowest energy that is looked at, so no onset is given. A clear window, in which it stays under 1 just above the plasmon, is looked for only where the plasmon lies under 5 eV.", "At 633 nm, by axis, ε is −7.0 + 19i along a, 5.2 + 19i along b and 6.6 + 22i along c. Depending on the polarisation, it reflects 61% along a, 49% along b and 52% along c, a contrast of 12 points.", "The absorption of a small sphere of it in water has no strong, clear peak between 0.5 and 5 eV, but rises to 55 μm² per μm³ by 5 eV. The sphere's plasmon needs ε₁ near −3.5 and a small ε₂.", "From 1.08 eV to 2.79 eV, ε₁ is negative for one polarisation and positive for another, and that is the widest of several such stretches. But to count as hyperbolic it has to be larger in size than ε₂ in both, and no such range is 0.05 eV wide. Within that stretch it comes nearest at 1.48 eV, where ε is −11 + 26i along a, 0.87 + 19i along b and 7.4 + 18i along c.", "The remaining notes are on the crystal's structure and ground state.", "The crystal's relaxation began in space group C2/m with 8 atoms in the primitive cell, and ended within 0.03 Å of the higher symmetry of space group Fmmm.", "The crystal lies 78 meV per atom above another structure of this formula, one built by analogy with a form of Pt₂CuB, in space group Cmcm."]}, "run_times": {"this_property": ["r²SCAN single point with independent-particle optics (8 atoms, 8×8×8 k-mesh, 127 bands, k·p interpolation between the k-points): 5.9 min on 4 vCPUs (Intel Xeon)."]}}